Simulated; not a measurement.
{"formula": "RbSrCrCl6", "space_group": "P-31c", "property": "relaxed structure and formation energy", "method": {"name": "r²SCAN+U+rVV10 (U = 1 eV on Cr)", "program": "dft", "known_error": "On oxides and halides with a U in our tests, it missed measured formation enthalpies by 0.03 eV per atom and volumes by 2% on average. Its competing phases and elements may have used any of our builds. Put on one zero, their energies agreed within 0.13 meV per atom in nine of ten, but about one magnetic run in fifty ended in another state."}, "notes": ["A learned potential took the relaxation's first steps, and DFT finished it. No distortion of lower symmetry was looked for, except any that an order of spins or orbitals brings, so the crystal may be unstable against one.", "The hull is built from a list of measured and predicted phases of these elements, in the same method. Most of those were relaxed by a learned potential and then loosely by DFT, which in a few left the potential's cell as it was.", "The energies of the metals with a U, and of O₂, F₂ and Cl₂, each have a shift that is fitted to measured formation enthalpies.", "The formation energy is relative to bcc Rb, fcc Sr (ferromagnetic in r²SCAN+rVV10, unlike the real metal; the moments lower that metal by about 8 meV per Sr atom), Cr's fitted energy and Cl₂'s fitted energy.", "Our list of phases has no other structure of this formula, so none was compared.", "In our tests on five chlorides and bromides, the gap in r²SCAN with a U was up to 1.5 eV too narrow.", "r²SCAN+U+rVV10 can choose the wrong magnetic order, or give one to a crystal that really has none."], "caution": "Some of these results are doubtful; see the notes after them.", "structure": {"cell": {"a": 7.003, "c": 13.007}, "sites": [["Rb", "2b", 0, 0, 0], ["Sr", "2c", "1/3", "2/3", 0.25], ["Cr", "2d", "2/3", "1/3", 0.25], ["Cl", "12i", 0.0547, 0.398, 0.643]], "relaxed_in": "r²SCAN+U+rVV10 (U = 1 eV on Cr)", "before_relaxation": {"source": "a calculated one from the Alexandria database", "space_group": "P-31c", "cell": {"a": 7.046, "c": 13.836}, "sites": [["Rb", "2b", 0, 0, 0], ["Sr", "2c", "1/3", "2/3", 0.25], ["Cr", "2d", "2/3", "1/3", 0.25], ["Cl", "12i", 0.0559, 0.3979, 0.649]]}}, "values": {"formation_energy_eV_per_atom": -2.045, "energy_above_hull_meV_per_atom": 76, "band_gap_eV": 3.11, "gap_is_direct": false, "least_direct_gap_eV": 3.12, "density_g_per_cm3": 2.63, "volume_Å3_per_atom": 30.69, "magnetic_order": "ferromagnetic", "kind_of_order_is_decided_in_this_method": false, "net_moment_μB_per_formula_unit": 3.0, "dimensions_of_bonding": 3, "is_polar": false, "nearest_neighbours_Å": {"Cr–Cl": 2.37, "Sr–Cl": 2.88, "Rb–Cl": 3.21}, "neighbours": {"Rb": "6 Cl at 3.21 Å [RbCl₆ octahedron]", "Sr": "6 Cl at 2.88 Å [SrCl₆ octahedron, angles 70 to 99°]", "Cr": "6 Cl at 2.37 Å [CrCl₆ octahedron]", "Cl": "1 Cr at 2.37 Å, 1 Sr at 2.88 Å and 1 Rb at 3.21 Å"}, "lowest_mixture_of_other_formulas": [{"formula": "Rb3Cr2Cl9", "space_group": "P6_3/mmc", "share_of_atoms": 0.518, "formation_energy_eV_per_atom": -1.846, "structure_is_by_analogy": true}, {"formula": "SrCl2", "space_group": "Pnma", "share_of_atoms": 0.333, "formation_energy_eV_per_atom": -2.857, "structure_is_by_analogy": true}, {"formula": "CrCl3", "space_group": "R-3", "share_of_atoms": 0.148, "formation_energy_eV_per_atom": -1.428, "structure_is_from": "the Materials Project"}], "energy_above_that_mixture_meV_per_atom": 76}, "notes_on_the_results": {"notes": ["Through its 6 Cl, Sr shares edges with 3 Cr. Through its 6 Cl, Cr shares edges with 3 Sr. That count leaves out Rb.", "The SrCl₂ in the mixture lies 9 meV per atom below a measured form, which is in space group Fm-3m (COD 1541509).", "The magnetic order is undecided, since the lowest states are too close to rank with confidence. The spins lie 7.0 Å or more apart and hardly couple, so they would be paramagnetic at all but the lowest temperatures.", "The gap depends on the order: in r²SCAN+U+rVV10 and on the same k-points, another state, with opposed spins and no net moment, has a gap that is 0.05 eV wider.", "Occupations of the d shells' natural orbitals, out of 1 for each spin, with U = 1 eV on Cr: Cr, majority 0.98 × 3, 0.36 × 2 and minority 0.25 × 2, 0.08 × 3.", "The band gap is indirect, from a point near k = (0.57, −0.23, 0.45) to M. Both edges of the gap belong to the majority spin. The least direct gap within one spin lies at a point near k = (0.57, −0.18, 0.33). Here k is in the reciprocal axes of the conventional cell."]}, "run_times": {"relaxation_and_ground_state": ["The learned potential PET-OMat, first guess at the structure, which DFT may not use (18 atoms): 10 s on 4 vCPUs (Intel Xeon).", "r²SCAN+U+rVV10 single point, 7 runs (spin-polarised): from 8 s (18 atoms, 32 k-points) to 29 s (36 atoms, 16 k-points, light settings) on 16 vCPUs (Intel Xeon), summing to 2.0 min.", "r²SCAN+U+rVV10 single point, 3 runs (18 atoms, 32 k-points, light settings): from 13 s to 24 s (spin-polarised) on 4 vCPUs (Intel Xeon), summing to 57 s.", "r²SCAN+U+rVV10 relaxation (18 atoms, 32 k-points, spin-polarised, 7 steps): 31 s on 16 vCPUs (Intel Xeon).", "r²SCAN+U+rVV10 single point with band energies, 3 runs (18 atoms, 75 k-points, spin-polarised): from 20 s (bands at 28 k-points) to 32 s (bands at 21 k-points) on 16 vCPUs (Intel Xeon), summing to 76 s.", "Together these used 66 vCPU-minutes."]}}